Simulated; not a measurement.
{"formula": "CoIr", "space_group": "I4_1/amd", "property": "optical response and colour of a metal", "method": {"name": "r²SCAN", "program": "dft", "known_error": "In our tests on 21 metals, its reflectance near 633 nm missed the measured one by 4 percentage points in the median, but by 19 to 28 in copper, TiN and AuAl₂, and in an earlier test by 38 in VN."}, "notes": ["The spectrum is that of independent particles, without local fields or spin–orbit coupling. The free electrons' damping isn't calculated, but taken as 0.1 eV. The transitions between bands are smeared by 0.1 eV, and their lifetimes, which would smooth peaks and dips, are left out.", "A reflectance is a flat surface's at normal incidence, and the colour is that of its mirror reflection in daylight. They and ε are means over polarisations. The film is free-standing and has that mean ε, and the sunlight is AM1.5G. The sphere is far smaller than the wavelength, and a value for a range is a mean over photon energy. The dip is the lowest clear local minimum from 390 to 750 nm, and its place is only rough.", "These are the figures of the magnetic order that is given, and can change much with that order. The plasma energy and colour can be far off if the moments are false.", "The lowest plasmon is taken as the first energy at which ε₁ rises through zero with an ε₂ under 2, or under 5 if that zero is sharp.", "The remaining notes are on the crystal's structure and ground state.", "r²SCAN puts the magnetic metals Cr, Fe and Co too low in energy beside many of their compounds, so one that has been made can seem unstable, most of all where that element is among its competing phases.", "A non-collinear magnetic order, of which none was calculated, may be lower.", "r²SCAN can give a metal moments that are too large, or that the real one lacks, and can choose the wrong order."], "caution": "The crystal's structure or ground state is in some doubt; see the notes after the results.", "values": {"unscreened_plasma_energy_of_free_electrons_eV": 5.68, "least_unscreened_plasma_energy_over_polarisations_eV": 5.34, "polarisation_of_plasmon_and_onset": "none, as they are those of the mean ε", "lowest_plasmon_eV": null, "interband_onset_eV": null, "reflectance_percent": {"450 nm": 72, "550 nm": 66, "633 nm": 64, "650 nm": 64}, "permittivity_at_633_nm": {"ε1": -1.3, "ε2": 36}, "dip_in_reflectance": {"wavelength_nm": 610, "reflectance_percent": 63}, "interband_ε2": {"0.5 eV": 107, "0.75 eV": 68, "1 eV": 47, "1.25 eV": 41, "1.5 eV": 41, "2 eV": 36, "3 eV": 20, "5 eV": 6.7}, "plasmonic_quality_−ε1/ε2_at_633_nm": 0.04, "colour_CIELAB": {"L*": 85, "a*": -1, "b*": -5, "C*": 5}, "sunlight_absorbed_by_an_opaque_piece_percent": 30, "daylight_through_a_10_nm_film_percent": 9, "width_of_hyperbolic_range_eV": 0.0, "absorption_of_a_small_sphere_in_water_um2_per_um3": {"400 to 700 nm": 7.5, "700 to 1350 nm": 3.2}, "mean_interband_ε2_from_800_to_2500_nm": 57}, "structure": {"origin_choice": 2, "cell": {"a": 3.7, "c": 7.379}, "sites": [["Co", "4a", 0, 0.75, 0.125], ["Ir", "4b", 0, 0.25, 0.375]], "relaxed_in": "r²SCAN", "starting_structure": "a calculated one from the Alexandria database"}, "ground_state": {"method": "r²SCAN", "program": "dft", "energy_above_hull_meV_per_atom": 60, "magnetic_order": "ferromagnetic"}, "notes_on_the_results": {"notes": ["The free electrons' plasma energy is 5.68 eV (5.8 across c and 5.3 along c). The mean ε₁ first rises through zero at 2.06 eV, but with an ε₂ of 37 that is too damped to count as a plasmon. The mean ε has no plasmon up to 24 eV.", "The mean ε₂ of the transitions between bands is already over 1 at 0.3 eV, the lowest energy that is looked at, so no onset is given.", "At 633 nm, by axis, ε is −4.8 + 35i across c and 5.7 + 39i along c. Depending on the polarisation, it reflects 65% across c and 62% along c, a contrast of 3 points.", "The absorption of a small sphere of it in water has no strong, clear peak between 0.5 and 5 eV, but rises to 68 μm² per μm³ by 5 eV. The sphere's plasmon needs ε₁ near −3.5 and a small ε₂.", "From 1.27 eV to 2.32 eV, ε₁ is negative for one polarisation and positive for another. But to count as hyperbolic it has to be larger in size than ε₂ in both, and no such range is 0.05 eV wide. Within that stretch it comes nearest at 1.52 eV, where ε is −9.4 + 43i across c and 7.5 + 41i along c.", "The remaining notes are on the crystal's structure and ground state.", "Another structure of this formula, one from the Materials Project in space group P-6m2, lies 49 meV per atom below the crystal."]}, "run_times": {"this_property": ["r²SCAN single point with independent-particle optics (4 atoms, 4,800 k-points, 37 empty bands, spin-polarised): 18 min on 4 vCPUs (AMD EPYC)."]}}